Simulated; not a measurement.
{"step": "chd* → cyclo[CH2CHCHCHCHCH]* + H*", "covered_by": "CO*, 8 in the cell, or 7.9 a nm²", "abbreviations": {"chd": "1,3-cyclohexadiene, C6H8"}, "face": "Rh(111)", "about": "Part of a network of reactions for the thermal atomic layer deposition of Rh on itself. The slab was cut from the crystal at rev-vdW-DF2's lattice (a = 3.811 Å), and is 6.6 Å thick, with its lowest 50% of atoms held. In rev-vdW-DF2's tests of this slab with Cl, CO and an adatom, a finer k-mesh than the energies' moved an energy of adsorption by up to 0.01 eV (0.6%), a wider cell (where the site was the same) by 0.04 eV (2.1%), and more held layers by 0.06 eV (3.0%), where the percentages are of those energies' mean size. The clean slab has no moment in rev-vdW-DF2, but r²SCAN+rVV10 has a magnetic state that is 3 meV an atom lower, which isn't used.", "method": "Plane-wave PAW DFT in our DFT code. rev-vdW-DF2 made the structures and vibrations, from starts that learned potentials proposed, and r²SCAN+rVV10, optB88-vdW and RPBE are single points on those structures. optB88-vdW is close kin to rev-vdW-DF2, so their agreement shows little. RPBE has no dispersion, so it binds large fragments too weakly, to the slab and to each other. A star marks what is adsorbed. Energies are electronic, with no zero-point energy unless they say so. PET-MAD ran with D3 dispersion. The slab is Rh64, with its lowest 32 atoms held, in a cell of 1.01 nm² by 25 Å, with a dipole correction. Its k-mesh is 2×2 shifted for structures and 3×3 shifted for energies, which are extrapolated from a Gaussian smearing of 0.2 eV. Each energy had a search for lower electronic states. rev-vdW-DF2's also tested for a magnet, and the other methods have spin only where it found one. In a bond or a structure the slab's atoms are marked (s) and the layer's (l), and z is from the slab's highest atom under the layer alone. Atoms count as bonded within 1.22 times the sum of their covalent radii plus 0.1 Å, and hollows of different stacking aren't told apart. Wavenumbers are with the slab held still, so by the reduced mass the stretch of a bond to one of its atoms is too low, by up to about half where that atom is much the lighter. The layer is held still too, so the stretch of a heavy atom's bond to one of its light atoms can be several times too low. The layer's copies are spectators, and whatever the equation names is added to them. Every structure has that same count, which stay whole on the slab but are arranged anew, and its energy is taken against the layer alone, as its own search arranged it, which needn't be the lowest way. What is added can squeeze the spectators into the rest of a small cell, which can cost more than on a wide face at this coverage. Only a metal atom that is added, bare or in a complex, may bond to spectators, and not if one of its ligands is their like. Any other bond to one counts as another species, and so as another step. Whether such a layer would form, or last at a process's temperature, isn't tested here. Each reactant and product is at its lowest found, in a cell of its own with the whole layer.", "the_layer_alone_in_rev-vdW-DF2": {"copies_by_their_bonds": {"C to 3 Rh": 8}}, "search": "The learned potential PET-MAD began 18 scans and 40 guesses with the bonds half made, tried tops in 64 further arrangements of the spectators, and refined the lowest. DFT tried 3 of its lowest paths, and a lower one may exist. Moves between sites, of the spectators too, are taken to be faster than the step.", "known_errors": ["Against 15 barriers of small molecules on Ru, Rh, Ir and NiAl, derived from measurements (three are those of functionals that match molecular beams, one of them RPBE), the mean absolute error was 0.41 eV (46% of the mean size) in rev-vdW-DF2, 0.50 (55%) in r²SCAN+rVV10, 0.35 (39%) in optB88-vdW and 0.16 (18%) in RPBE. On average rev-vdW-DF2 put the 7 from the gas 0.56 eV (77%) too low, the 5 splittings on the surface 0.29 eV (31%) too low and the 3 recombinations 0.28 eV (22%) too high. In rev-vdW-DF2, 29 differences between them of over 0.2 eV (0.87 on average) were 58% off, and 86% had the right sign. So rev-vdW-DF2 missed our pass mark (0.2 eV and 25%, with differences under 50% off and 85% right in sign). RPBE met it. Trends between faces are barely tested. No measured case had a halogen, a precursor or a large ligand, or was on Mo or a silicide.", "That check is of clean faces. Among spectators only two values were checked, water's binding among O on Ru and CO's barrier to burning among O on Rh (with 0.44 of a layer, against the measured 0.5), and the mean absolute error was 0.18 eV (20% of the mean size) in rev-vdW-DF2, 0.33 (37%) in r²SCAN+rVV10, 0.18 (21%) in optB88-vdW and 0.27 (30%) in RPBE. These are too few for a pass.", "A lower arrangement may exist. A fragment that is no step's reactant has seldom had such a start.", "Of 161 random states and tops on covered faces, a search twice as long from another seed found one lower by over 0.1 eV for 29 (18%), by 1.12 eV at most, and only a higher one for 25. It found one for 1 of the 2 that had none.", "In 14 random cases with no spin in the narrower cells, VASP's r²SCAN+rVV10 gave the saddles' heights over their two ends within 0.008 eV of this program's on average (1.0% of their mean size), and 0.04 eV at worst."], "outcome": "The top is a saddle that was converged on DFT's forces, with a negative curvature along its mode. DFT relaxations from its two sides gave the structures before and after it. Those could stop at 0.05 eV/Å, so either may be a shelf and no true minimum.", "top_above_the_reactants_eV": {"covered": {"rev-vdW-DF2": 0.25, "r²SCAN+rVV10": 0.26, "optB88-vdW": 0.3, "RPBE": 0.37, "range": "0.12 eV, 41% of their mean size (0.05 eV without RPBE)"}, "clean": {"rev-vdW-DF2": 0.29, "r²SCAN+rVV10": 0.28, "optB88-vdW": 0.32, "RPBE": 0.31}}, "top_above_the_free_molecule_eV": {"covered": {"rev-vdW-DF2": -1.53, "r²SCAN+rVV10": -2.09, "optB88-vdW": -1.4, "RPBE": 1.31, "range": "3.40 eV, 215% of their mean size (0.69 eV without RPBE)", "signs": "differ, but only by RPBE's"}, "clean": {"rev-vdW-DF2": -2.11, "r²SCAN+rVV10": -2.53, "optB88-vdW": -1.98, "RPBE": -0.39}}, "top_above_the_products_eV": {"covered": {"rev-vdW-DF2": 0.52, "r²SCAN+rVV10": 0.62, "optB88-vdW": 0.52, "RPBE": 0.46, "range": "0.16 eV, 30% of their mean size (0.10 eV without RPBE)"}, "clean": {"rev-vdW-DF2": 0.91, "r²SCAN+rVV10": 1.01, "optB88-vdW": 0.84, "RPBE": 0.76}}, "reaction_energy_eV": {"covered": {"rev-vdW-DF2": -0.27, "r²SCAN+rVV10": -0.36, "optB88-vdW": -0.22, "RPBE": -0.09, "range": "0.27 eV, 115% of their mean size (0.14 eV without RPBE)", "signs": "agree"}, "clean": {"rev-vdW-DF2": -0.62, "r²SCAN+rVV10": -0.73, "optB88-vdW": -0.52, "RPBE": -0.45}}, "rise_of_the_top_from_the_clean_face_eV": {"rev-vdW-DF2": 0.58, "r²SCAN+rVV10": 0.44, "optB88-vdW": 0.59, "RPBE": 1.7, "range": "1.26 eV, 152% of their mean size (0.15 eV without RPBE)", "signs": "agree"}, "rates": {"about": "By transition-state theory, at kT/h over the highest in free energy of the top and the two sides, with no tunnelling, diffusion or count of equivalent paths. Where two fragments meet, a constant is per site, and is to be multiplied by both coverages. The adsorbate's atoms vibrate harmonically on a rigid slab, with imaginary modes and those under 50 cm⁻¹ raised to that, which understates the entropy of what is loosely bound. They leave out the layer's own vibrations and the entropy of its arrangements.", "°C": [200, 300, 400], "forward": {"rev-vdW-DF2_zero_point_change_to_the_top_eV": -0.08, "rev-vdW-DF2_prefactor_over_the_top_at_300_°C_per_s": "3.6e+12", "log10_rate_constant_per_s": {"rev-vdW-DF2": [10.7, 11.0, 11.3], "r²SCAN+rVV10": [10.6, 10.9, 11.2], "optB88-vdW": [10.1, 10.6, 10.9], "RPBE": [9.4, 10.0, 10.4], "range": [1.3, 1.0, 0.9], "range_without_RPBE": [0.6, 0.4, 0.4]}}, "backward": {"rev-vdW-DF2_zero_point_change_to_the_top_eV": 0.03, "rev-vdW-DF2_prefactor_over_the_top_at_300_°C_per_s": "5.7e+12", "log10_rate_constant_per_s": {"rev-vdW-DF2": [6.9, 7.9, 8.6], "r²SCAN+rVV10": [5.8, 7.0, 7.9], "optB88-vdW": [6.9, 7.9, 8.6], "RPBE": [7.5, 8.4, 9.1], "range": [1.7, 1.4, 1.2], "range_without_RPBE": [1.1, 0.9, 0.7]}}, "from_the_gas": {"about": "Of an ideal gas that is trapped at every collision, and then either leaves or takes this step, on 15 sites a nm². It assumes a free way to where the path begins, which may be a ready hole in the layer, so the real chance may be orders of magnitude lower.", "collisions_per_site_and_s_at_10_Pa": [9000.0, 8200.0, 7600.0], "log10_chance_per_collision_if_the_way_in_is_free": {"rev-vdW-DF2": [0.0, 0.0, 0.0], "r²SCAN+rVV10": [0.0, 0.0, 0.0], "optB88-vdW": [0.0, 0.0, 0.0], "RPBE": [-20.3, -17.8, -16.0], "range": [20.3, 17.8, 16.0], "range_without_RPBE": [0.0, 0.0, 0.0]}}}, "in_rev-vdW-DF2": {"apart": {"chd*": "C to 1 Rh (×4); H to 1 Rh", "cyclo[CH2CHCHCHCHCH]*": "C to 1 Rh (×5)", "H*": "H to 3 Rh"}, "along_the_path": {"before": {"eV_against_the_top_on_the_structures_mesh": -0.15, "parting_C7–H8_Å": 1.1, "bonded": "C to 1 Rh (×4)"}, "top": {"eV_against_the_top_on_the_structures_mesh": 0.0, "parting_C7–H8_Å": 1.2, "bonded": "C to 1 Rh (×4); H to 1 Rh"}, "after": {"eV_against_the_top_on_the_structures_mesh": -0.22, "parting_C7–H8_Å": 2.12, "bonded": "C to 1 Rh (×5); H to 3 Rh"}}, "at_the_top": {"bonds_to_the_slab_Å": {"C1–Rh(s)": [2.25], "C3–Rh(s)": [2.21], "C5–Rh(s)": [2.19], "H8–Rh(s)": [1.98], "C13–Rh(s)": [2.16]}, "own_bonds_Å": {"C1–C3": 1.42, "C3–C5": 1.46, "C5–C7": 1.49, "C7–H8": 1.2, "C7–C10": 1.51, "C1–C13": 1.47, "C10–C13": 1.52}, "bader_charge_e": 0.24, "bader_charges_e": {"C1": -0.09, "C3": -0.08, "C5": -0.1, "C7": -0.03, "C10": 0.06, "C13": -0.08}, "work_function_eV": {"the_layer_alone": 7.17, "with_it": 6.15}, "wavenumbers_cm-1": "65i 142 174 178 290 303 347 417 507 540 550 673 812 835 855 867 927 942 946 952 1021 1042 1066 1101 1142 1158 1227 1251 1295 1323 1349 1377 1414 1433 1810 2877 2975 3040 3055 3071 3115 3126", "to_the_nearest_spectators_Å": ["H4–O(l) 2.15", "H6–O(l) 2.17", "H14–O(l) 2.35"], "structure_Å": "C1 0.00 0.00 2.06; H2 -1.04 0.08 2.39; C3 0.64 -1.26 2.15; H4 0.08 -2.11 2.56; C5 2.09 -1.35 2.13; H6 2.50 -2.30 2.49; C7 2.90 -0.15 2.45; H8 3.53 0.20 1.49; H9 3.76 -0.40 3.10; C10 2.10 1.07 2.86; H11 1.80 0.93 3.92; H12 2.71 1.98 2.83; C13 0.84 1.20 2.04; H14 0.27 2.11 2.30; Rh(s) 0.01 -1.00 0.04; Rh(s) 2.66 -1.06 0.04; Rh(s) 4.02 1.30 -0.08; Rh(s) 1.31 1.30 -0.06; O(l) 0.03 -4.25 2.57; O(l) 3.00 -4.41 2.64; O(l) 1.36 4.18 2.53"}}, "notes": ["On the clean face, the saddle's mode hardly changes the reacting C–H distance, so it's mainly another motion, such as a turn, a slide or an approach to the slab.", "In RPBE the reactant lies above the free molecule at this structure, so barriers and rates from that state mean little there."], "doubts": ["The barrier to getting through the layer from the gas has no estimate here, and may be what limits this step."], "run_times": ["a search for a fragment's layers with the learned potential PET-MAD (104 atoms): 1,546 s on 16 vCPUs (AMD EPYC).", "anneals by molecular dynamics, and relaxations with a learned potential, and not DFT (80 atoms): 103 s on one shared H100.", "relaxations with a learned potential, and not DFT (80 atoms): 1 s on one shared H100.", "rev-vdW-DF2 relaxation of a slab in our DFT code, 4 runs (80 atoms): 43 to 122 s each on 16 vCPUs (AMD EPYC).", "rev-vdW-DF2 single point on a slab in our DFT code, with a search for lower electronic states, 3 runs (80 to 94 atoms): 28 to 1,058 s each on 16 vCPUs (AMD EPYC, Intel Xeon).", "a search for a fragment's poses with the learned potential PET-MAD (78 atoms): 771 s on 16 vCPUs (AMD EPYC).", "a search for a step's saddles with the learned potential PET-MAD, 2 runs (78 to 94 atoms): 561 to 1,044 s each on 16 vCPUs (AMD EPYC).", "a search for a fragment's poses among spectators with the learned potential PET-MAD (94 atoms): 416 s on 16 vCPUs (Intel Xeon).", "rev-vdW-DF2 search for a saddle and its ends in our DFT code, with the learned potential PET-MAD choosing the steps (94 atoms): 1,293 s on 16 vCPUs (Intel Xeon).", "r²SCAN+rVV10 single point on a slab in our DFT code, with a search for lower electronic states, 2 runs (80 to 94 atoms): 123 to 202 s each on 16 vCPUs (AMD EPYC).", "optB88-vdW single point on a slab in our DFT code, with a search for lower electronic states, 2 runs (80 to 94 atoms): 46 to 112 s each on 16 vCPUs (AMD EPYC, Intel Xeon).", "RPBE single point on a slab in our DFT code, with a search for lower electronic states, 2 runs (80 to 94 atoms): 36 to 71 s each on 16 vCPUs (AMD EPYC, Intel Xeon).", "rev-vdW-DF2 force constants of an adsorbate by finite differences in our DFT code, 3 runs (94 atoms): 421 to 468 s each on 16 vCPUs (AMD EPYC)."]}